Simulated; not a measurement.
{"formula": "TlAmMo2O8", "space_group": "P4/nnc", "property": "refractive index and optical absorption", "method": {"name": "r²SCAN by independent particles, moved to HSE06's gap, without excitons, local fields, phonons or spin–orbit coupling", "program": "dft", "known_error": "In our test on PbTe, whose gap spin–orbit coupling nearly closes, this method falsely made it a solar cell of 28% efficiency."}, "notes": ["Spin–orbit coupling, which is left out, splits a partly filled f shell, and may change the gap and this spectrum markedly.", "The onsets share the error of HSE06's gap. We have no test on such magnets, and in our tests on four magnetic dioxides of actinides HSE06 missed the measured gap by 0.3 eV on average.", "The remaining notes are on the crystal's structure and ground state.", "Nearly all the compounds of Am from which the hull is built are copies of like elements' compounds, so a missing competing phase is likelier than usual.", "A partly filled 5f shell has several states in r²SCAN, and a calculation can end in one that is up to 0.1 eV per atom above the lowest, with another gap and another ranking of the magnetic orders. In our tests against measurement, r²SCAN bound trivalent americium too weakly, by about 0.8 eV for each Am atom, and tetravalent by 0.4. So it can make americium divalent where it really isn't.", "The ground state's moments on americium are the spins alone, without the orbital moments that spin–orbit coupling brings. In trivalent americium, the usual kind, the orbital moment cancels the spin, so americium may really have no moment.", "r²SCAN puts the filled 5f levels of americium too high and the empty ones too low, so the real gap may be much wider than r²SCAN's, as it was by 1.5 to 2 eV in our tests of three dioxides.", "The ground state's two gaps alone don't show whether spin–orbit coupling has inverted the bands.", "With spin–orbit coupling a gap in r²SCAN is usually too narrow, unless the bands are inverted, so it needn't be nearer the real one than the gap without.", "r²SCAN can choose the wrong magnetic order, or give one to a crystal that really has none."], "caution": "Some of these results are doubtful; see the notes after them.", "structure": {"origin_choice": 2, "cell": {"a": 6.299, "c": 9.544}, "sites": [["Tl", "2a", 0.25, 0.25, 0.25], ["Am", "2b", 0.25, 0.25, 0.75], ["Mo", "4d", 0.25, 0.75, 0], ["O", "16k", 0.0549, 0.6375, 0.111]], "relaxed_in": "r²SCAN", "starting_structure": "a guess, made by putting other elements into another crystal's structure, with its cell estimated from like compounds, by learned potentials and a fit to DFT's volumes"}, "values": {"refractive_index_at_long_wavelengths": 2.01, "electronic_permittivity": 4.05, "refractive_index_at_589_nm": 2.05, "refractive_index_at_589_nm_by_polarisation": {"across c": 2.04, "along c": 2.08}, "birefringence_at_long_wavelengths": 0.03, "birefringence_at_589_nm": 0.034, "abbe_number": 33, "onset_of_direct_absorption_at_1_per_μm_eV": 3.29, "onset_above_band_gap_eV": 0.16, "onset_of_direct_absorption_at_10_per_μm_eV": 4.97, "direct_absorption_at_589_nm_per_μm": 0, "efficiency_of_an_ideal_solar_cell_0.5_μm_thick_by_direct_absorption_percent": 1.8}, "ground_state": {"method": "r²SCAN", "program": "dft", "energy_above_hull_meV_per_atom": 0, "magnetic_order": "ferromagnetic", "kind_of_order_is_decided_in_this_method": false}, "notes_on_the_results": {"notes": ["Spin–orbit coupling takes much of r²SCAN's gap, so this spectrum, which lacks it, may be far from the real one.", "Every transition is moved up by 2.60 eV, which makes the least direct gap 3.17 eV, as in HSE06. The band gap in HSE06 is 3.12 eV, and without phonons nothing is absorbed between the two.", "The transition across r²SCAN's least direct gap, at Γ, is forbidden or nearly so: its Kane energy 2|p|²/m is under 0.01 eV. The first transition at that point whose mean Kane energy is 1 eV or more lies 2.53 eV higher.", "The polarisations' onsets lie close together: their spread, from where one reaches 1 per μm to where all do, is 0.03 eV.", "Up to 10 eV, the mean ε₂, smoothed by 0.1 eV, has peaks of 0.34 at 3.5 eV, 1.2 at 5.1 eV, 1.1 at 5.9 eV and 7.1 at 7.7 eV.", "Sunlight (AM1.5G) offers 1.3 mA/cm² above the band gap of 3.12 eV, of which a film 500 nm thick on a mirror, with no reflection at its front, absorbs 0.7. With only the radiative loss of a perfect absorber with that gap, a film's efficiency would be 1.8%. That is as uncertain as the absorption near the edge.", "The shift exceeds the gap that it corrects, so the strength of the absorption near the edge is uncertain. Where that absorption is strong, the index is uncertain too, even at long wavelengths. In a magnet one shift for all transitions is crude, and those within an ion's own shell, which colour many such crystals, are missing. With Tl and Am, spin–orbit coupling could lower the edge by anything from almost nothing to about 1.2 eV, and no value from this spectrum is corrected for that. If p, d or f levels of Tl and Am form a band edge, spin–orbit coupling mixes them, which can brighten a weak or forbidden transition, though not one that parity forbids. r²SCAN misplaces the f levels of Am, so the transitions from or to them are unreliable.", "The remaining notes are on the crystal's structure and ground state.", "The magnetic order is undecided, since the lowest states are too close to rank with confidence.", "The gap depends on the order: in r²SCAN and on the same k-points, another state, with opposed spins and no net moment, has a gap that is 0.14 eV wider."]}, "run_times": {"this_property": ["HSE06 single point with band energies (24 atoms, 32 k-points, bands at 1 k-point, spin-polarised): 6.5 min on 16 vCPUs (Intel Xeon).", "HSE06 single point with band energies (24 atoms, 32 k-points, bands at 1 k-point, spin-polarised): 2.3 min on 32 vCPUs (Intel Xeon).", "PBEsol+U single point, 2 runs (24 atoms, 8 k-points, spin-polarised): 34 s each on 4 vCPUs (Intel Xeon).", "PBEsol+U search for the lowest filling of the orbitals (24 atoms, 8 k-points, spin-polarised, light settings): 2.0 min on 4 vCPUs (Intel Xeon).", "r²SCAN single point with independent-particle optics, 2 runs (24 atoms, 128 k-points, spin-polarised): 35 s (1 k-point for the optics, 76 empty bands) and 6.7 min (122 empty bands, k·p interpolation between the k-points) on 16 vCPUs (AMD EPYC).", "Together these used 5.1 vCPU-hours."]}}